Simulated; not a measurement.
{"fragment": "C2H4", "formula": "C2H4", "covered_by": "Al*, 12 in the cell, or 11.9 a nm²", "face": "RhAl(110)", "about": "Part of a network of reactions for the thermal atomic layer deposition of RhAl on itself. The slab was cut from the crystal at rev-vdW-DF2's lattice (a = 2.990 Å), and is 6.4 Å thick, with its lowest 50% of atoms held and Al and Rh outermost. In rev-vdW-DF2 it had the lowest surface energy of 8 endings of 5 low-index faces that aren't polar, each in its smallest cell, at chemical potentials midway between those of the film's equilibria with its two neighbouring solids. In rev-vdW-DF2's tests of this slab with Cl, CO and an adatom, a finer k-mesh than the energies' moved an energy of adsorption by up to 0.04 eV (2.3%), a wider cell (where the site was the same) by 0.009 eV (0.5%), and more held layers by 0.06 eV (3.7%), where the percentages are of those energies' mean size.", "method": "Plane-wave PAW DFT in our DFT code. rev-vdW-DF2 made the structures and vibrations, from starts that learned potentials proposed, and r²SCAN+rVV10, optB88-vdW and RPBE are single points on those structures. optB88-vdW is close kin to rev-vdW-DF2, so their agreement shows little. RPBE has no dispersion, so it binds large fragments too weakly, to the slab and to each other. A star marks what is adsorbed. Energies are electronic, with no zero-point energy unless they say so. PET-MAD ran with D3 dispersion. The slab is Al32Rh32, with its lowest 32 atoms held, in a cell of 1.01 nm² by 25 Å, with a dipole correction. Its k-mesh is 2×2 shifted for structures and 3×3 for energies, which are extrapolated from a Gaussian smearing of 0.2 eV. Each energy had a search for lower electronic states. rev-vdW-DF2's also tested for a magnet, and the other methods have spin only where it found one. In a bond or a structure the slab's atoms are marked (s) and the layer's (l), and z is from the slab's highest atom under the layer alone. Atoms count as bonded within 1.22 times the sum of their covalent radii plus 0.1 Å, and hollows of different stacking aren't told apart. Wavenumbers are with the slab held still, so by the reduced mass the stretch of a bond to one of its atoms is too low, by up to about half where that atom is much the lighter. The layer is held still too, so the stretch of a heavy atom's bond to one of its light atoms can be several times too low. The layer serves as the surface. Its atoms stay near their places in the lowest arrangement found in which all touch the slab, and none of the slab's moves by over about 1.8 Å. Each energy is taken against that layer alone. Whatever the equation names is added to the whole layer. Whether such a layer would form, or last at a process's temperature, isn't tested here.", "the_layer_alone_in_rev-vdW-DF2": {"copies_by_their_bonds": {"Al to 2 Al and 2 Rh": 8, "Al to 2 Al": 4}, "contacts_of_bonding_length_between_copies": {"Al–Al": 20}}, "known_errors": ["Against 9 binding energies of H, O and small molecules on Ru, Rh and Ir, derived from measurements, the mean absolute error was 0.33 eV (29% of the mean size) in rev-vdW-DF2, 0.49 (43%) in r²SCAN+rVV10, 0.33 (29%) in optB88-vdW and 0.29 (25%) in RPBE. In rev-vdW-DF2, all of them were too strong. RPBE's error is mostly that of NH₃ and two alkanes, which it binds too weakly or not at all. In rev-vdW-DF2, 7 differences between them of over 0.2 eV (0.61 on average) were 25% off, and 100% had the right sign. So rev-vdW-DF2 missed our pass mark (0.2 eV and 25%, with differences under 50% off and 85% right in sign). Trends between faces are barely tested. No measured case had a halogen, a precursor or a large ligand, or was on Mo or a compound.", "That check is of clean faces. Among spectators only two values were checked, water's binding among O on Ru and CO's barrier to burning among O on Rh (with 0.44 of a layer, against the measured 0.5), and the mean absolute error was 0.18 eV (20% of the mean size) in rev-vdW-DF2, 0.33 (37%) in r²SCAN+rVV10, 0.18 (21%) in optB88-vdW and 0.27 (30%) in RPBE. These are too few for a pass.", "A lower arrangement may exist. A fragment that is no step's reactant has seldom had such a start.", "Of 161 random states and tops on covered faces, a search twice as long from another seed found one lower by over 0.1 eV for 29 (18%), by 1.12 eV at most, and only a higher one for 25. It found one for 1 of the 2 that had none.", "In 14 random cases with no spin in the narrower cells, VASP's r²SCAN+rVV10 gave the saddles' heights over their two ends within 0.008 eV of this program's on average (1.0% of their mean size), and 0.04 eV at worst."], "search": "The learned potential PET-MAD relaxed 40 starts, and then 16 changes to the lowest. Another learned potential relaxed the lowest again, with more starts. DFT relaxed 4 of the proposed structures.", "reaction": "C2H4(g) → C2H4*", "its_energy_eV": {"covered": {"rev-vdW-DF2": -1.03, "r²SCAN+rVV10": -1.18, "optB88-vdW": -1.04, "RPBE": -0.38, "range": "0.80 eV, 88% of their mean size (0.15 eV without RPBE)", "signs": "agree"}, "clean": {"rev-vdW-DF2": -1.1, "r²SCAN+rVV10": -1.27, "optB88-vdW": -1.03, "RPBE": -0.45}}, "rise_from_the_clean_face_eV": {"rev-vdW-DF2": 0.07, "r²SCAN+rVV10": 0.09, "optB88-vdW": -0.01, "RPBE": 0.07, "range": "0.10 eV, of values near zero (0.10 eV without RPBE)", "signs": "too near zero to tell"}, "in_rev-vdW-DF2": {"bonded": "C to 1 Al (×2)", "bonded_on_the_clean_face": "C to 1 Rh (×2)", "bonds_to_the_slab_Å": {"C1–Al(l)": [2.02], "C4–Al(l)": [2.02]}, "own_bonds_Å": {"C1–H2": 1.1, "C1–H3": 1.1, "C1–C4": 1.53, "C4–H5": 1.1, "C4–H6": 1.1}, "bader_charge_e": -1.3, "bader_charges_e": {"C1": -0.64, "H2": -0.01, "H3": -0.0, "C4": -0.64, "H5": -0.0, "H6": -0.01}, "work_function_eV": {"the_layer_alone": 4.58, "with_it": 4.59}, "structure_Å": "C1 0.00 0.00 3.87; H2 -0.84 0.71 3.98; H3 -0.09 -0.74 4.69; C4 1.34 0.74 3.87; H5 1.43 1.48 4.69; H6 2.18 0.03 3.98; Al(l) -0.20 -0.82 2.04; Al(l) 1.54 1.56 2.04"}, "run_times": ["a search for a fragment's layers with the learned potential PET-MAD (84 atoms): 952 s on 16 vCPUs (AMD EPYC).", "anneals by molecular dynamics, and relaxations with a learned potential, and not DFT (76 atoms): 121 s on one shared H100.", "relaxations with a learned potential, and not DFT, 2 runs (76 to 82 atoms): 1 to 13 s each on one shared H100.", "rev-vdW-DF2 relaxation of a slab in our DFT code, 9 runs (76 to 82 atoms): 30 to 119 s each on 16 vCPUs (AMD EPYC, Intel Xeon).", "rev-vdW-DF2 single point on a slab in our DFT code, with a search for lower electronic states, 4 runs (76 to 82 atoms): 47 to 539 s each on 16 vCPUs (AMD EPYC, Intel Xeon).", "a search for a fragment's poses with the learned potential PET-MAD (82 atoms): 133 s on 16 vCPUs (AMD EPYC).", "r²SCAN+rVV10 single point on a slab in our DFT code, with a search for lower electronic states, 2 runs (76 to 82 atoms): 81 to 108 s each on 16 vCPUs (AMD EPYC).", "optB88-vdW single point on a slab in our DFT code, with a search for lower electronic states, 2 runs (76 to 82 atoms): 55 to 60 s each on 16 vCPUs (AMD EPYC).", "RPBE single point on a slab in our DFT code, with a search for lower electronic states, 2 runs (76 to 82 atoms): 22 to 33 s each on 16 vCPUs (AMD EPYC).", "rev-vdW-DF2 force constants of an adsorbate by finite differences in our DFT code (82 atoms): 408 s on 16 vCPUs (AMD EPYC)."]}